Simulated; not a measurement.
{"formula": "Ti2NbBi", "space_group": "P4/mmm", "property": "surface energy and work function", "of": {"face": "(1 0 0)", "termination": "half a plane of NbBi, with 2 Ti at 1.76 Å beneath it as cut"}, "method": {"name": "r²SCAN on a slab", "program": "dft", "known_error": "In our r²SCAN tests, work functions were 0.2 eV too low on average and up to 0.7 (37 faces of 16 crystals), and five elements' mean surface energies within 21% of measurement; compounds' are untested."}, "notes": ["The surface stress is rough: in our test on one face of a metal, it went from 0.8 to 1.9 N/m with the mesh and the thickness.", "The cut leaves half of one plane on each side, and a face that ends in a whole plane can have very different values.", "The cut breaks 18.6 Ti–Bi (2.98 Å), 18.6 Ti–Nb (2.87 Å) and 9.3 Nb–Nb (3.52 Å) bonds per nm², for the two new faces together.", "The slab is bare and stoichiometric. A learned potential (PET-OMat) chose its cut and starting positions, from which r²SCAN relaxed it. A reconstruction may have been missed, and no other thickness was tried.", "The values leave out spin–orbit coupling."], "structure": {"cell": {"a": 3.524, "c": 6.101}, "sites": [["Ti", "2g", 0, 0, 0.2335], ["Nb", "1c", 0.5, 0.5, 0], ["Bi", "1d", 0.5, 0.5, 0.5]], "relaxed_in": "r²SCAN", "starting_structure": "a calculated one from the Open Quantum Materials Database", "slab": {"atoms": 32, "thickness_A": 14.1, "surface_cell": {"a": 6.1, "b": 7.05, "gamma": 90.0}}}, "values": {"surface_energy_J_per_m2": 1.65, "work_function_eV": 4.0, "tensile_surface_stress_averaged_over_directions_N_per_m": 1.1, "outer_atoms_move_out_from_slab_middle_A": {"Nb": -0.44, "Bi": 0.15}}, "ground_state": {"method": "r²SCAN", "program": "dft", "energy_above_hull_meV_per_atom": 19, "magnetic_order": "none"}, "notes_on_the_results": {"notes": ["Another cut of this face gives 1.78 J/m², as the mean of its two sides.", "Another cut of this face gives 1.76 J/m²."]}, "run_times": {"this_property": ["The learned potential PET-OMat, first guess at the structure, which DFT may not use (4 atoms): 10 s on 4 vCPUs (AMD EPYC).", "The learned potential PET-OMat, screening and relaxations of candidate slabs, 3 runs (at most 112 atoms): from 20 s (1 face) to 95 s (14 faces) on 16 vCPUs (AMD EPYC), summing to 2.4 min.", "r²SCAN relaxation in a fixed cell (12 atoms, 121 k-points, cell with vacuum, 4 steps): 37 s on 4 vCPUs (Intel Xeon 6975P-C).", "r²SCAN relaxation in a fixed cell (24 atoms, 64 k-points, cell with vacuum, 5 steps): 25 s on 16 vCPUs (Intel Xeon).", "r²SCAN single point, 5 runs: from 7 s (4 atoms, 2,816 k-points) to 90 s (24 atoms, 121 k-points, cell with vacuum) on 4 vCPUs, summing to 3.2 min.", "r²SCAN relaxation in a fixed cell, 4 runs (cell with vacuum): from 24 s (16 atoms, 66 k-points, 6 steps) to 55 s (32 atoms, 36 k-points, 6 steps) on 16 vCPUs, summing to 2.5 min.", "r²SCAN single point, 5 runs: from 8 s (8 atoms, 1,368 k-points) to 2.0 min (32 atoms, 72 k-points, cell with vacuum) on 16 vCPUs, summing to 3.9 min.", "r²SCAN single point, 2 runs: 29 s (4 atoms, 2,736 k-points) and 54 s (8 atoms, 1,520 k-points) on 4 vCPUs (Intel Xeon).", "Together these used 2.8 vCPU-hours.", "These runs were for 6 cuts of its faces together."]}}